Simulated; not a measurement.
{"formula": "CsLiYI5", "space_group": "C2/c", "property": "relaxed structure and formation energy", "method": {"name": "r²SCAN+rVV10", "program": "our DFT code"}, "notes": ["The values with spin–orbit coupling rest on a further run, with no atom moved. All the others leave it out. In our tests on six compounds, our DFT code and VASP differed by 0.01 eV per atom on average in the coupling's effect on the formation energy.", "The hull is built from a list of measured and predicted phases of these elements, in the same method. Most of those were relaxed by a learned potential and then loosely by DFT, which in a few left the potential's cell as it was.", "In our tests the cohesive energies of 22 transition metals missed by 0.4 eV per atom on average, and a compound carries its elements' errors in proportion.", "A label such as I1 counts that element's sites, in the structure's order.", "The formation energy is relative to bcc Cs, bcc Li, hcp Y (ferromagnetic in r²SCAN+rVV10, unlike the real metal; the moments lower that metal by about 40 meV per Y atom) and solid I₂.", "Our list of phases has no other structure of this formula, so none was compared.", "The gap of a halide in r²SCAN+rVV10 is typically 25 to 35% too narrow, by our tests.", "With spin–orbit coupling a gap in r²SCAN+rVV10 is usually too narrow, so it needn't be nearer the real one than the gap without."], "values": {"formation_energy_eV_per_atom": -1.577, "energy_above_hull_meV_per_atom": 45, "cohesive_energy_eV_per_atom": 3.33, "band_gap_eV": 3.36, "gap_is_direct": true, "least_direct_gap_eV": 3.36, "density_g_per_cm3": 4.09, "volume_Å3_per_atom": 43.86, "magnetic_order": "none", "formation_energy_with_spin_orbit_eV_per_atom": -1.56, "band_gap_with_spin_orbit_eV": 3.07, "least_direct_gap_with_spin_orbit_eV": 3.07, "dimensions_of_bonding": 3, "is_polar": false, "nearest_neighbours_Å": {"Li–I": 2.72, "Y–I": 3.0, "Cs–I": 3.72}, "neighbours": {"Cs": "9 I (5 at 3.72 to 3.80 and 4 at 4.31 to 4.47 Å) and 1 Li at 4.38 Å", "Li": "4 I (2 at 2.72 and 2 at 2.85 Å) [LiI₄ tetrahedron, angles 98 to 118°]", "Y": "6 I (2 at 3.00, 2 at 3.02 and 2 at 3.04 Å) [YI₆ octahedron, angles 85 to 95°]", "I1": "2 Y at 3.00 Å (136° apart) and 1 Cs at 3.76 Å", "I2": "1 Li at 2.72 Å, 1 Y at 3.02 Å and 2 Cs at 3.72 and 4.31 Å", "I3": "1 Li at 2.85 Å, 1 Y at 3.04 Å and 2 Cs at 3.80 and 4.47 Å"}, "lowest_mixture_of_other_formulas": [{"formula": "Cs3Y2I9", "space_group": "R-3c", "share_of_atoms": 0.583, "formation_energy_eV_per_atom": -1.732, "structure_is_by_analogy": true}, {"formula": "LiI", "space_group": "Fm-3m", "share_of_atoms": 0.25, "formation_energy_eV_per_atom": -1.365, "structure_is_from": "the Materials Project"}, {"formula": "YI3", "space_group": "R-3", "share_of_atoms": 0.167, "formation_energy_eV_per_atom": -1.624, "structure_is_from": "the Materials Project"}], "energy_above_that_mixture_meV_per_atom": 45}, "structure": {"cell": {"a": 9.925, "b": 13.484, "c": 11.141, "beta": 109.72}, "sites": [["Cs", "4e", 0, 0.3617, 0.25], ["Li", "4e", 0, 0.6866, 0.25], ["Y", "4a", 0, 0, 0], ["I", "4e", 0, 0.0831, 0.25], ["I", "8f", 0.1142, 0.201, 0.6052], ["I", "8f", 0.1984, 0.4222, 0.9519]], "relaxed_in": "r²SCAN+rVV10", "before_relaxation": {"source": "a calculated one from the Alexandria database", "space_group": "C2/c", "cell": {"a": 10.361, "b": 13.966, "c": 11.565, "beta": 112.99}, "sites": [["Cs", "4e", 0, 0.3458, 0.25], ["Li", "4e", 0, 0.6929, 0.25], ["Y", "4a", 0, 0, 0], ["I", "4e", 0, 0.0702, 0.25], ["I", "8f", 0.1011, 0.1998, 0.6], ["I", "8f", 0.2, 0.4309, 0.9269]]}}, "notes_on_the_results": {"notes": ["DFT reaches this structure both by itself and after a learned potential has taken the relaxation's first steps. No distortion of lower symmetry was looked for, except any that an order of spins or orbitals brings, so the crystal may be unstable against one.", "Through its 4 I, Li shares corners with 4 Y. Through its 6 I, Y shares corners with 4 Li and 2 Y (Y–I–Y 136°). That count leaves out Cs.", "The Cs₃Y₂I₉ in the mixture lies 2 meV per atom below a measured form, which is in space group P6_3/mmc (COD 4344299).", "No moments survive from a start with parallel spins.", "The band gap is direct, at Γ."], "on_the_method": {"known_error": "On compounds with a large volume per atom in our tests, it missed measured formation enthalpies by 0.06 eV per atom and volumes by 1.7% on average. Its competing phases and elements may have used any of our builds. Put on one zero, their energies agreed within 0.13 meV per atom in nine of ten, but about one magnetic run in fifty ended in another state."}}, "run_times": {"relaxation_and_ground_state": ["The learned potential PET-MAD, first guess at the structure, which DFT may not use (16 atoms): 10 s on 4 vCPUs (Intel Xeon).", "Our DFT code, r²SCAN+rVV10 single point, 2 runs (16 atoms, 16 k-points, spin-polarised): 7 to 18 s each on 16 vCPUs.", "Our DFT code, r²SCAN+rVV10 single point (16 atoms, 12 k-points): 11 s on 4 vCPUs (AMD EPYC).", "Our DFT code, r²SCAN+rVV10 relaxation, 4 runs (16 atoms): from 9 s (16 k-points, 7 steps) to 22 s (63 k-points, 2 steps) on 16 vCPUs, summing to 51 s.", "Our DFT code, r²SCAN+rVV10 single point with band energies (16 atoms, 18 k-points, bands at 56 k-points): 26 s on 16 vCPUs (Intel Xeon).", "Our DFT code, r²SCAN+rVV10 single point with band energies (16 atoms, 18 k-points, bands at 5 k-points): 13 s on 4 vCPUs (AMD EPYC).", "Our DFT code, r²SCAN+rVV10+SOC single point with band energies, 2 runs (16 atoms, 12 k-points): 14 s (with a search for the band edges over many further k-points) and 22 s (bands at 11 k-points) on 16 vCPUs.", "Together these used 39 vCPU-minutes."]}}